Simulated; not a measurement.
{"formula": "Ca2Au", "space_group": "Pnma", "property": "surface energy and work function", "of": {"face": "(1 0 0)", "termination": "Ca, with Ca at 1.33 Å beneath it as cut"}, "method": {"name": "r²SCAN on a slab", "program": "dft", "known_error": "In our r²SCAN tests, work functions were 0.2 eV too low on average and up to 0.7 (37 faces of 16 crystals), and five elements' mean surface energies within 21% of measurement; compounds' are untested."}, "notes": ["The surface stress is rough: in our test on one face of a metal, it went from 0.8 to 1.9 N/m with the mesh and the thickness.", "The cut isn't flat, but goes round some atoms.", "The cut breaks 23.0 Ca–Ca (3.53 to 3.91 Å) and 18.4 Ca–Au (3.12 to 3.54 Å) bonds per nm², for the two new faces together.", "The slab is bare and stoichiometric. A learned potential (PET-OMat) chose its cut and starting positions, from which r²SCAN relaxed it. A reconstruction may have been missed, and no other thickness was tried.", "The values leave out spin–orbit coupling."], "caution": "The crystal's structure or ground state is in some doubt; see the notes after the results.", "values": {"surface_energy_J_per_m2": 0.64, "work_function_eV": 2.75, "tensile_surface_stress_averaged_over_directions_N_per_m": 0.9, "outer_atoms_move_out_from_slab_middle_A": {"Ca": -0.22}}, "structure": {"cell": {"a": 7.886, "b": 4.653, "c": 9.364}, "sites": [["Ca", "4c", 0.0235, 0.25, 0.1663], ["Ca", "4c", 0.1458, 0.25, 0.5708], ["Au", "4c", 0.2544, 0.25, 0.8818]], "relaxed_in": "r²SCAN", "starting_structure": "a calculated one from the Alexandria database", "slab": {"atoms": 24, "thickness_A": 15.8, "surface_cell": {"a": 4.65, "b": 9.36, "gamma": 90.0}}}, "ground_state": {"method": "r²SCAN", "program": "dft", "energy_above_hull_meV_per_atom": 5, "magnetic_order": "none"}, "notes_on_the_results": {"notes": ["Another cut of this face gives 0.6 J/m², as the mean of its two sides.", "The remaining notes are on the crystal's structure and ground state.", "Learned potentials relaxed some other structures of this formula and put them higher, and DFT didn't calculate them, so one may still be lower."]}, "run_times": {"this_property": ["The learned potential PET-OMat, first guess at the structure, which DFT may not use (12 atoms): 12 s on 4 vCPUs (AMD EPYC).", "The learned potential PET-OMat, screening and relaxations of candidate slabs, 3 runs (at most 112 atoms): from 37 s (1 face) to 2.7 min (13 faces) on 16 vCPUs, summing to 4.1 min.", "r²SCAN relaxation in a fixed cell, 4 runs (24 atoms, cell with vacuum, 4 steps): from 45 s (24 k-points) to 1.9 min (32 k-points) on 16 vCPUs (Intel Xeon), summing to 4.5 min.", "r²SCAN single point, 7 runs: from 21 s (12 atoms, 660 k-points) to 90 s (24 atoms, 60 k-points, cell with vacuum) on 16 vCPUs, summing to 5.4 min.", "Together these used 3.7 vCPU-hours.", "These runs were for 4 cuts of its faces together."]}}